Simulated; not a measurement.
{"formula": "CoNiRhPt", "space_group": "I-4m2", "property": "magnetic moments under pressure", "method": {"name": "r²SCAN, from cells of slightly less and more volume with the shape and atoms relaxed, at 0 K", "program": "dft", "known_error": "In our tests of r²SCAN on three strongly magnetic metals, the net moment's fall with pressure was within 12% of the measured one in two of them, but three times too small in YFe₂, and in 29 crystals whose d ln m/d ln V was 1 or more, another meta-GGA found no magnetic order in half, and typically differed by a factor of two in the rest."}, "notes": ["The values leave out spin–orbit coupling.", "The remaining notes are on the crystal's structure and ground state.", "The magnetic orders were compared without spin–orbit coupling, which is strong on Rh, and can change which is lowest.", "r²SCAN can give a metal moments that are too large, or that the real one lacks, and can choose the wrong order."], "values": {"log_moment_slope_with_log_volume": 0.48, "hydrostatic_bulk_modulus_GPa": 229}, "structure": {"cell": {"a": 3.839, "c": 7.022}, "sites": [["Co", "2a", 0, 0, 0], ["Ni", "2b", 0, 0, 0.5], ["Rh", "2c", 0, 0.5, 0.25], ["Pt", "2d", 0, 0.5, 0.75]], "relaxed_in": "r²SCAN", "starting_structure": "a calculated one from the Alexandria database"}, "ground_state": {"method": "r²SCAN", "program": "dft", "energy_above_hull_meV_per_atom": 0, "magnetic_order": "ferromagnetic"}, "notes_on_the_results": {"notes": ["With 2% less and more volume (steps of 0.02 in ln V), and the shape and atoms relaxed, in the same magnetic order, the pressure changes by +4.82 and −4.35 GPa, which is a bulk modulus of 229 GPa. Each 1% of volume changes a by 0.35% and c by 0.30%.", "The integral of the spin density's size, which is 1.25 μB per atom, changes by −0.98% when squeezed and by +0.93% when stretched, so d ln m/d ln V is 0.48. The net moment changes by −0.037 and +0.034 μB per formula unit."]}, "run_times": {"this_property": ["r²SCAN relaxation in a fixed cell, 7 runs (4 atoms, 4,500 k-points, spin-polarised, 1 step): 11 to 34 s each on 16 vCPUs, summing to 2.8 min."]}}